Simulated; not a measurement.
{"formula": "Cu2CdGeTeS3", "space_group": "Cm", "property": "point defect", "of": {"defect": "interstitial H"}, "method": {"name": "HSE06 supercell at one k-point, with the atoms held where r²SCAN left them after a search in PBEsol, and corrected for its size", "program": "VASP 6.6.1, with our DFT code for the band gap and the permittivities, and pydefect 0.10.1 for the correction", "known_error": "Hydrogen's levels were 0.09 eV from measured ones on average in eight semiconductors."}, "notes": ["Charges from +1 to −1 were calculated, in a supercell of 48 atoms whose images lie 10.4 Å apart. There, at one mean-value k-point, away from Γ, VASP relaxed 14 defect structures with PBEsol, and then, with r²SCAN, the best at each charge that the defect held. A relaxation stops, often at its first step in the second functional, once it is predicted to gain under 4 meV more in the first or 8 meV in the second, and that gain is counted. One that runs out of steps may have up to 50 meV left. The size correction (after Kumagai and Oba) uses a static permittivity of 11.2 to 11.7 by axis, from our DFT code's perturbation theory with r²SCAN. That functional gives this crystal a direct gap of only 0.50 eV, so the permittivity is a rough one, from a coarse k-mesh that avoids the points of high symmetry.", "VASP then ran HSE06 on three of the defect's structures and on the perfect cell, with the atoms held. Those are the states that were stable in r²SCAN or might become so, and the hybrid hasn't tested any other charge. The valence-band top is the perfect cell's highest level, moved by r²SCAN's step from its k-point to the true top, and the gap of 1.2 eV is HSE06's by our DFT code. These values leave out spin–orbit coupling, which hardly changes the ground state's gap.", "Only its likeliest places were calculated, so a lower one may have been missed. Only the nearest neighbours are listed, so longer bonds may be left out.", "The remaining notes are on the crystal's structure and ground state.", "r²SCAN puts Cu's and Ag's filled d levels too high, so such a compound's gap is typically 0.6 to 1.1 eV too narrow, and can close."], "caution": "Some of these results are doubtful; see the notes after them.", "values": {"host_band_gap_eV": 1.2, "stable_charges": [1, -1], "further_charges_may_be_stable": true, "transition_levels": [{"charges": "+1/-1", "above_valence_band_eV": 1.1, "below_conduction_band_eV": 0.1}]}, "structure": {"cell": {"a": 8.033, "b": 7.992, "c": 6.672, "beta": 125.58}, "sites": [["Cu", "4b", 0, 0.2234, 0], ["Cd", "2a", 0.4881, 0, 0.4547], ["Ge", "2a", 0.9656, 0, 0.4669], ["Te", "2a", 0.3575, 0, 0.7596], ["S", "2a", 0.8784, 0, 0.7346], ["S", "4b", 0.3474, 0.2754, 0.2073]], "relaxed_in": "r²SCAN", "starting_structure": "a calculated one from the Open Quantum Materials Database"}, "ground_state": {"method": "r²SCAN", "program": "our DFT code", "energy_above_hull_meV_per_atom": 41, "magnetic_order": "none"}, "notes_on_the_results": {"notes": ["As the Fermi level rises through the gap, the defect's charge goes from +1 to −1. (+1/−1) lies 1.10 eV above the valence-band top and 0.10 eV below the conduction-band bottom. It takes more than one electron at once, but there the charge 0 lies 0.01 eV higher, so near that a negative U isn't shown.", "Counting from the valence-band top, the study from r²SCAN's energies, in the same gap, has (+1/0) at 0.86 eV.", "At a charge of +1, it has 1 S at 1.36 Å. At a charge of −1, it has 2 Cu at 1.67 Å and 1 Cd at 2.06 Å.", "The level (+1/−1) lies so near the conduction-band bottom that the charge −1 may not be stable."]}, "run_times": {"this_property": ["Our DFT code, r²SCAN single point (8 atoms, 60 k-points): 6 s on 4 vCPUs (AMD EPYC).", "Our DFT code, HSE06 single point with band energies (8 atoms, 80 k-points, bands at 1 k-point): 44 s on 16 vCPUs (AMD EPYC).", "Our DFT code, r²SCAN single point with band energies (8 atoms, 5×5×5 k-mesh, bands at 4 k-points): 11 s on 4 vCPUs (AMD EPYC).", "Our DFT code, r²SCAN DFPT permittivity and Born charges with their ground state (8 atoms, 48 k-points): 69 s on 16 vCPUs (AMD EPYC).", "Our DFT code, r²SCAN DFPT Γ-point phonons with their ground state (8 atoms, 48 k-points): 9.9 min on 16 vCPUs (AMD EPYC).", "pydefect, finite-size charge corrections, 16 runs: 1 to 3 s each on 4 vCPUs, summing to 34 s.", "Its runs, timed or not, include those on the perfect crystal, and the semilocal search for the defect's structures."]}}